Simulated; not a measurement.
{"material": "amorphous Bi₆₃Nb₂₅Al₁₂ oxide", "nominal_atomic_percent": {"Al": 4.36, "Bi": 22.91, "Nb": 9.09, "O": 63.64}, "how_its_cells_were_made": "The learned potential PET-MAD-S 1.6 cooled 6 melts of about 99 atoms (starting temperature 3500 to 4400 K) at 78 to 96 K/ps, with its pressure corrected to DFT's, to 45% of their starting temperature, and then to 300 K in a few ps. VASP, in r²SCAN+rVV10 without spin, then relaxed each glass's atoms and volume at 0 K. Springs kept the hot anions from pairing. So fast a quench leaves more disorder than a real glass has, and the composition may really crystallise or unmix.", "cell": "Number 2 of 6. One cell's values scatter about the glass's.", "atoms_in_the_cell": {"Al": 5, "Bi": 22, "Nb": 9, "O": 63}, "structure": {"method": "A learned potential's quench, last relaxed in r²SCAN+rVV10 by our DFT code.", "cubic_cell_side_angstrom": 11.794, "positions_angstrom": {"Al": [[1.88, 1.97, 10.1], [5.28, 9.12, 9.83], [0.03, 0.24, 1.51], [4.94, 6.09, 4.52], [1.24, 2.98, 3.02]], "Bi": [[1.03, 2.21, 6.36], [4.81, 1.77, 10.77], [10.07, 1.36, 3.84], [4.27, 3.72, 7.64], [3.13, 6.62, 2.28], [8.21, 6.63, 11.24], [3.11, 11.62, 8.12], [9.8, 7.33, 4.91], [3.79, 0.76, 5.01], [4.8, 5.82, 10.88], [0.19, 10.42, 6.02], [10.96, 6.07, 8.99], [7.67, 3.55, 9.01], [6.43, 6.77, 7.83], [2.94, 10.24, 0.14], [6.72, 3.71, 1.24], [7.75, 10.36, 10.7], [4.0, 8.84, 6.23], [1.94, 8.07, 9.14], [9.91, 2.99, 11.52], [9.02, 9.87, 2.56], [11.37, 8.79, 11.74]], "Nb": [[1.28, 9.23, 3.1], [5.89, 11.71, 2.08], [7.09, 1.29, 4.71], [1.61, 5.96, 5.4], [9.83, 9.08, 8.24], [10.46, 4.99, 2.62], [11.16, 11.73, 9.73], [1.46, 4.35, 0.22], [7.72, 4.61, 5.4]], "O": [[4.94, 3.8, 11.6], [4.67, 10.47, 1.61], [2.35, 8.56, 1.49], [1.23, 9.65, 10.41], [2.4, 7.2, 6.47], [11.59, 0.14, 11.58], [1.58, 7.28, 3.6], [0.17, 1.83, 2.22], [6.76, 4.57, 7.09], [2.82, 1.07, 11.25], [11.55, 6.49, 5.6], [5.36, 1.45, 1.2], [3.8, 8.66, 10.64], [6.78, 8.35, 10.56], [4.61, 5.73, 8.76], [2.15, 9.93, 4.52], [8.5, 6.18, 6.21], [9.25, 4.87, 4.12], [3.28, 5.41, 4.37], [7.01, 5.43, 9.85], [9.2, 9.0, 0.68], [8.18, 2.76, 5.56], [1.66, 0.03, 6.57], [10.35, 6.75, 2.44], [2.49, 5.64, 11.22], [0.24, 4.36, 3.57], [11.66, 8.13, 8.3], [1.2, 10.81, 1.91], [3.18, 2.9, 9.36], [11.4, 0.52, 5.17], [10.96, 10.81, 7.95], [5.77, 2.72, 8.8], [2.44, 9.56, 7.71], [7.52, 11.04, 1.47], [0.92, 0.91, 9.08], [7.72, 2.87, 11.25], [11.63, 4.85, 0.91], [5.5, 1.96, 5.54], [11.28, 9.27, 3.55], [5.84, 11.62, 3.98], [9.82, 1.11, 9.68], [2.28, 3.63, 1.73], [0.76, 3.14, 10.76], [6.75, 5.81, 0.73], [9.25, 7.3, 8.94], [10.24, 11.62, 2.29], [7.32, 1.85, 3.02], [9.18, 4.02, 1.51], [1.91, 2.29, 4.46], [6.29, 4.95, 4.26], [4.41, 11.16, 6.53], [8.19, 9.86, 8.63], [8.56, 0.07, 4.78], [5.27, 6.85, 6.04], [9.67, 4.69, 10.31], [11.52, 6.94, 10.79], [10.32, 9.89, 10.2], [5.67, 10.78, 10.23], [4.75, 7.34, 3.3], [9.71, 8.93, 6.39], [1.63, 4.49, 6.5], [3.15, 1.87, 6.86], [5.07, 8.62, 8.15]]}}, "density": {"method": "The volume that VASP's r²SCAN+rVV10 gave after the learned potential's quench.", "known_error": "It was 4% from the measured density (root mean square) in 45 oxide glasses and dense films.", "g_per_cm3": 6.66}, "thermal_conductivity": {"method": "Calculated by the harmonic theory of Allen and Feldman, in r²SCAN+rVV10 without spin, by our plane-wave PAW DFT code. That relaxed the cell's atoms again at its volume, to 0.003 eV/Å, and found its force constants by perturbation theory, at 500 eV and Γ. They were interpolated to 4×4×4 wavevectors, with the long-ranged forces of the Born charges. A mode's diffusivity sums its couplings to the others by the heat flux, and we gave that sum's delta function a Gaussian's standard deviation of 0.91 meV, which is four spacings of the lower half of the modes. The modes have Bose–Einstein statistics, and the structure is frozen at every temperature. Anharmonicity, the long free paths of sound waves, any electrons' heat and a film's interfaces are left out.", "known_error": "It usually reads low, and it failed its check on films. For about 55 bulk oxide glasses at room temperature, it gave a median 0.8 of the measured value, and 0.65 to 1.1 for eight in ten. About a quarter of those were measured as diffusivities, which we multiplied by our own heat capacities. For 19 oxide and nitride films the median was 0.8 too, but that range was 0.5 to 1.6, and it predicted the changes between one laboratory's films no better than assuming none. In–Zn and In–Ga–Zn oxides read 0.45 to 0.75, and no oxide of Hf or Zr could be checked. Other temperatures are nearly unchecked, and the cold values can be much lower still, as Si₃N₄'s was at 100 K.", "at_300_k_w_per_m_k": 0.497, "along_x_y_and_z_at_300_k_w_per_m_k": [0.537, 0.48, 0.473], "by_temperature_w_per_m_k": {"100 K": 0.263, "150 K": 0.352, "200 K": 0.417, "250 K": 0.463, "300 K": 0.497, "400 K": 0.539, "500 K": 0.563, "600 K": 0.577}}, "dielectric_response": {"method": "Perturbation theory in r²SCAN+rVV10 by our DFT code, on a shifted 2×2×2 mesh, with the ions' part from the harmonic modes at Γ. One soft mode can dominate that part in a cell.", "known_error": "These weren't themselves checked against measurements. In 356 oxide cells both constants were a median 2% above those of a method in VASP, whose static constant erred by about 25% against measured oxides. That one was 1.6 to 1.8 times too high for five of nine films with much La or Zr, and only 0.4 to 0.6 of the four highest measured constants, those of Nb₂O₅, SrTa₂O₆, LaLuO₃ and a bismuth borate.", "electronic_dielectric_constant": 4.44, "static_dielectric_constant": 21.4, "mean_born_charges_e": {"Al": 2.93, "Bi": 4.0, "Nb": 5.42, "O": -2.4}}, "run_times": ["r²SCAN+rVV10 relaxation, perturbation theory with a field and Allen–Feldman sums in our DFT code (99 atoms): 807 s on 16 vCPUs (AMD EPYC)."]}